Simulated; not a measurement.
{"formula": "Y6Ru5In", "space_group": "Cmmm", "property": "relaxed structure and formation energy", "method": {"name": "r²SCAN", "program": "dft", "known_error": "On alloys and other crystals with few anions or none in our tests, it missed measured formation enthalpies by 0.05 eV per atom and volumes by 1.5% on average. Its competing phases and elements may have used any of our builds. Put on one zero, their energies agreed within 0.13 meV per atom in nine of ten, but about one magnetic run in fifty ended in another state."}, "notes": ["A learned potential took the relaxation's first steps, and DFT finished it. No distortion of lower symmetry was looked for, except any that an order of spins or orbitals brings, so the crystal may be unstable against one.", "The hull is built from a list of measured and predicted phases of these elements, in the same method. Most of those were relaxed by a learned potential and then loosely by DFT, which in a few left the potential's cell as it was.", "In our tests the cohesive energies of 22 transition metals missed by 0.4 eV per atom on average, and a compound carries its elements' errors in proportion.", "The states at the Fermi level are averaged over about 0.1 eV.", "A label such as Y1 counts that element's sites, in the structure's order.", "The formation energy is relative to hcp Y (ferromagnetic in r²SCAN, unlike the real metal; the moments lower that metal by about 40 meV per Y atom), hcp Ru and tetragonal In.", "Our list of phases has no other structure of this formula, so none was compared."], "values": {"formation_energy_eV_per_atom": -0.36, "energy_above_hull_meV_per_atom": 31, "cohesive_energy_eV_per_atom": 5.24, "band_gap_eV": 0.0, "states_at_fermi_level_per_eV_per_atom": 0.38, "unenhanced_sommerfeld_coefficient_mJ_per_K2_per_mol_of_atoms": 0.9, "density_g_per_cm3": 7.77, "volume_Å3_per_atom": 20.54, "magnetic_order": "none", "dimensions_of_bonding": 3, "is_polar": false, "nearest_neighbours_Å": {"Y–Ru": 2.89, "Y–In": 3.06}, "neighbours": {"Y1": "6 Ru (4 at 2.92 and 2 at 3.02 Å), 2 In at 3.06 Å and 5 Y (1 at 3.22 and 4 at 3.51 Å)", "Y2": "7 Ru at 2.89 to 3.04 Å, 1 In at 3.09 Å and 6 Y at 3.31 to 3.55 Å", "Ru1": "8 Y (4 at 2.92 and 4 at 3.04 Å), 4 Ru at 3.44 Å and 2 In at 3.46 Å", "Ru2": "8 Y (2 at 2.89, 2 at 2.92 and 4 at 2.96 Å) and 6 Ru (2 at 3.44, 2 at 3.45 and 2 at 3.47 Å)", "Ru3": "8 Y (2 at 2.98 and 6 at 3.02 Å), 2 In at 3.41 Å and 4 Ru (2 at 3.47 and 2 at 3.52 Å)", "In": "8 Y (4 at 3.06 and 4 at 3.09 Å) and 6 Ru (4 at 3.41 and 2 at 3.46 Å)"}, "lowest_mixture_of_other_formulas": [{"formula": "Y3Ru2", "space_group": "I4/mmm", "share_of_atoms": 0.417, "formation_energy_eV_per_atom": -0.331, "structure_is_by_analogy": true}, {"formula": "Y2RuIn", "space_group": "P4/mmm", "share_of_atoms": 0.333, "formation_energy_eV_per_atom": -0.523, "structure_is_by_analogy": true}, {"formula": "YRu2", "space_group": "P6_3/mmc", "share_of_atoms": 0.25, "formation_energy_eV_per_atom": -0.314, "structure_is_from": "the Materials Project"}], "energy_above_that_mixture_meV_per_atom": 31}, "structure": {"cell": {"a": 4.867, "b": 14.614, "c": 6.929}, "sites": [["Y", "4k", 0, 0, 0.232], ["Y", "8n", 0, 0.3269, 0.244], ["Ru", "2b", 0.5, 0, 0], ["Ru", "4i", 0, 0.1665, 0], ["Ru", "4j", 0, 0.163, 0.5], ["In", "2c", 0.5, 0, 0.5]], "relaxed_in": "r²SCAN", "before_relaxation": {"source": "a calculated one from the Alexandria database", "space_group": "Cmmm", "cell": {"a": 4.883, "b": 14.646, "c": 6.993}, "sites": [["Y", "4k", 0, 0, 0.232], ["Y", "8n", 0, 0.3268, 0.2443], ["Ru", "2b", 0.5, 0, 0], ["Ru", "4i", 0, 0.1665, 0], ["Ru", "4j", 0, 0.1622, 0.5], ["In", "2c", 0.5, 0, 0.5]]}}, "notes_on_the_results": {"notes": ["No lower state came from starting with parallel or opposed spins."]}, "run_times": {"relaxation_and_ground_state": ["The learned potential PET-MAD, first guess at the structure, which DFT may not use (12 atoms): 9 s on 4 vCPUs (AMD EPYC).", "r²SCAN single point, 7 runs (12 atoms): from 12 s (160 k-points, light settings) to 33 s (144 k-points, spin-polarised, light settings) on 4 vCPUs (AMD EPYC), summing to 2.6 min.", "r²SCAN single point, 5 runs: from 8 s (12 atoms, 360 k-points) to 26 s (24 atoms, 72 k-points, spin-polarised, light settings) on 16 vCPUs (AMD EPYC), summing to 1.7 min.", "r²SCAN relaxation (12 atoms, 160 k-points, 5 steps): 13 s on 16 vCPUs (AMD EPYC).", "r²SCAN single point with band energies (12 atoms, 200 k-points, bands at 190 k-points): 23 s on 16 vCPUs (AMD EPYC).", "Together these used 47 vCPU-minutes."]}}